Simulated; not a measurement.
{"material": "amorphous SiO₂/largely crystalline HfO₂ with an oxide layer of 50% Ga and 50% In", "family": "dipole layers between amorphous silica and largely crystalline hafnia", "design": {"dopant": "Ga", "codopant": "In", "share": 50}, "added_cations_1e14_per_cm2": {"Ga": 3.63, "In": 3.63}, "method": "Learned potentials made this structure. NEP89 quenched the two films, and PET-MAD relaxed them, and then, with every mass set to 25 u, melted the middle of the stack at 5000 K, held it at 3200 K for 4.5 ps, cooled it to 1400 K in 9 ps and then to 100 K, and relaxed it. r²SCAN at 500 eV (PAW, Γ point, dipole correction) then relaxed it for up to 12 steps, towards 0.12 eV/Å. Atoms tagged 0 stayed where the potentials put them, and those tagged 2 moved as one body. The undoped stacks' and crystalline oxides' values were calculated beforehand in the DFT code, with the same PAW files. A threshold shift is the vacuum step of a blank, which is the same stack with a layer of HfO₂, less this stack's.", "check_against_measurements": "This method missed its check: for six elements, differences between mean shifts were 0.32 V off, where 0.25 was allowed and predicting no change gives 0.44. That supports a large change's direction, and not its size. The other quantities are unchecked. No measured shift was compared for Ga. No measured shift was compared for In.", "limits": "There is no silicon channel, gate metal or fixed charge, and the layer was put at the interface by hand. The potentials have no explicit long-range electrostatics. PET-MAD's energies favour large dipoles more than r²SCAN's do, so it probably exaggerates differences between layers. The slab's free faces can set its gap. The melt's height is fixed by an assumed volume for each oxide, which the added thickness mostly repeats.", "note": "This is one small glass. Its step scatters from glass to glass by 0.6 to 1.2 V, depending on the layer, so only the mean of many is a prediction. A state's shares are as the DFT code divides it among the atoms, and another division would give other shares.", "zero_of_the_shifts": "The blank only adds HfO₂ to HfO₂, which should shift nothing, yet its vacuum step lies 0.26 ± 0.05 V from that of the stack with no layer, for an unknown cause. So the zero of these shifts is unsure by about that much, and those from the blank were mostly more negative than the measured ones. This layer's mean shift is negative from the blank and positive from the stack with no layer, so the calculation doesn't show which way it moves a threshold.", "threshold_shift_of_all_cells_V": {"mean": -0.091, "standard_error": 0.069, "cells": 128, "mean_from_the_stack_with_no_layer": 0.173}, "r2SCAN": {"vacuum_step_hafnia_less_silica_eV": -1.051, "slab_gap_eV": 2.992, "highest_filled_state_shares": {"Si": 0.0, "O": 0.95, "Hf": 0.05, "In": 0.0, "Ga": 0.0}, "lowest_empty_state_shares": {"Si": 0.02, "O": 0.55, "Hf": 0.05, "In": 0.27, "Ga": 0.1}, "threshold_shift_V": -0.744, "largest_force_left_eV_per_angstrom": 0.093, "dopants": {"Ga": {"effective_coordination_number": 4.12, "oxygen_bond_angstrom": 1.851, "share_of_its_oxygens_on_Si": 0.2, "share_of_its_oxygens_on_Hf": 0.8}, "In": {"effective_coordination_number": 4.14, "oxygen_bond_angstrom": 2.086, "share_of_its_oxygens_on_Si": 0.31, "share_of_its_oxygens_on_Hf": 0.75}}, "Si_O_Si_bridges": 41, "oxygens_on_one_Si": 14, "O_O_bonds": 0}, "structure_from_the_learned_potentials": {"cell_angstrom": [10.5, 10.5, 29.0], "elements": "Si O O Si O O Si O O O O O O O O O O O Si Si O Si O O O O Si Si O O Si O O Si Si O Si O Si Si O O O O Si Si O O O O O O O Si Si O O O Si Si Si O O Si O O O Si O O O Si O O O O Hf O O O O Hf O O O O Hf O O O O O O Hf O Hf O O Hf O O O O Hf Hf Hf Hf Hf O Hf Hf Hf Hf O Hf Hf Hf O Hf O O O O Hf O Hf O O O O O O O O O O Hf O O Hf O Hf O O O In O Ga O O Ga Ga O Ga O In In O O O O O In O", "tags": "00100110100011011001000010011011101100100111100001101101110010010111010111121121111211222212122221221222112121112122112211122111221212221122211211111111111111111111", "positions_angstrom": [[9.808, 4.388, 6.121], [6.827, 3.411, 7.914], [10.472, 5.61, 9.983], [0.954, 9.727, 6.568], [6.502, 7.398, 5.572], [5.042, 6.895, 9.866], [3.028, 4.518, 9.296], [2.878, 5.903, 8.476], [8.559, 7.475, 9.921], [0.759, 0.532, 5.582], [5.803, 4.938, 6.124], [9.678, 7.114, 7.576], [5.607, 6.258, 12.255], [3.884, 1.242, 11.675], [9.866, 4.404, 7.735], [2.878, 8.183, 9.435], [9.262, 1.597, 12.132], [4.779, 7.23, 7.409], [6.358, 0.833, 6.556], [7.995, 1.625, 13.142], [8.28, 4.0, 5.726], [10.03, 7.358, 6.013], [0.396, 3.266, 5.628], [7.738, 0.859, 7.455], [6.201, 4.635, 10.223], [0.888, 8.255, 5.887], [6.811, 3.658, 6.318], [9.794, 6.834, 10.794], [2.357, 9.71, 11.395], [4.859, 0.7, 7.272], [0.027, 4.214, 9.199], [6.713, 5.868, 14.478], [5.203, 3.241, 12.575], [3.263, 0.778, 7.706], [5.834, 3.423, 9.206], [9.308, 5.775, 15.2], [3.914, 7.117, 8.752], [10.159, 9.804, 7.59], [5.374, 1.888, 11.706], [6.037, 6.415, 6.767], [4.265, 3.652, 8.733], [2.449, 3.835, 15.811], [5.888, 2.104, 10.156], [1.613, 3.778, 9.23], [9.134, 5.459, 16.809], [0.844, 1.93, 6.433], [7.196, 6.24, 7.926], [6.655, 10.052, 5.575], [10.175, 5.834, 5.446], [1.128, 1.398, 10.954], [3.599, 4.896, 10.846], [2.39, 1.992, 6.996], [0.489, 7.939, 10.866], [2.606, 0.693, 10.826], [7.415, 8.677, 5.969], [8.542, 0.595, 14.321], [9.762, 3.11, 10.082], [3.112, 0.843, 9.299], [9.21, 0.554, 8.102], [8.287, 7.394, 8.344], [10.032, 1.646, 10.713], [6.299, 2.237, 5.711], [8.869, 8.301, 5.325], [2.109, 8.191, 10.905], [10.222, 1.77, 7.632], [7.985, 0.42, 17.978], [6.6, 1.048, 12.456], [5.138, 5.659, 10.878], [7.6, 8.695, 7.612], [9.275, 0.575, 9.724], [2.43, 9.941, 7.236], [1.935, 2.852, 14.577], [9.939, 7.889, 19.634], [2.385, 7.84, 19.319], [4.715, 8.493, 18.758], [6.217, 9.029, 23.664], [5.917, 3.883, 14.286], [7.666, 8.331, 18.562], [2.718, 9.031, 23.666], [6.181, 5.894, 19.967], [5.444, 2.733, 15.769], [0.923, 6.43, 19.442], [0.92, 10.178, 18.242], [4.463, 6.626, 21.661], [8.884, 8.07, 14.195], [3.027, 1.68, 14.548], [4.462, 2.628, 23.238], [9.715, 6.59, 23.623], [0.965, 9.35, 21.852], [2.715, 3.777, 23.675], [4.638, 0.551, 18.018], [6.213, 1.335, 23.608], [6.409, 0.17, 20.03], [2.716, 10.466, 22.132], [0.957, 1.38, 21.653], [6.217, 10.466, 22.136], [4.461, 1.375, 21.652], [2.991, 2.531, 18.019], [9.716, 10.47, 22.138], [9.717, 9.033, 23.67], [9.727, 3.999, 17.017], [4.466, 9.348, 21.847], [7.966, 1.379, 21.656], [4.467, 7.882, 23.242], [9.508, 9.419, 18.459], [6.211, 9.695, 18.147], [0.963, 2.628, 23.243], [1.051, 3.409, 17.459], [6.21, 3.777, 23.665], [7.768, 1.593, 19.596], [3.905, 1.7, 16.41], [2.926, 5.928, 16.189], [7.968, 7.882, 23.243], [2.716, 0.339, 19.955], [6.213, 5.217, 22.142], [2.714, 5.217, 22.148], [4.293, 6.579, 19.434], [1.582, 3.591, 13.21], [0.966, 7.884, 23.248], [9.713, 1.338, 23.613], [6.074, 9.563, 16.165], [1.098, 9.204, 14.391], [1.466, 6.316, 14.602], [9.715, 5.22, 22.149], [7.968, 6.628, 21.66], [0.123, 7.524, 15.444], [3.054, 10.279, 16.347], [9.696, 5.361, 19.985], [7.966, 4.102, 21.855], [7.969, 9.351, 21.85], [2.719, 5.41, 20.08], [2.716, 6.589, 23.619], [4.081, 7.746, 14.923], [2.711, 1.335, 23.603], [0.964, 4.104, 21.86], [6.218, 6.586, 23.613], [8.058, 6.53, 19.457], [2.019, 7.846, 16.594], [4.461, 4.099, 21.85], [7.963, 2.631, 23.242], [9.713, 3.779, 23.675], [2.876, 9.507, 18.306], [0.279, 2.503, 19.005], [0.961, 6.631, 21.665], [7.684, 3.071, 13.779], [4.383, 1.953, 19.597], [7.795, 5.639, 17.658], [8.337, 6.349, 13.72], [4.299, 5.956, 17.554], [10.094, 6.751, 17.29], [5.105, 6.702, 13.916], [0.913, 0.995, 19.713], [1.605, 5.294, 17.754], [2.748, 8.936, 15.176], [9.618, 0.256, 20.038], [0.036, 0.328, 15.057], [7.764, 9.385, 15.241], [6.267, 2.784, 19.431], [9.654, 9.376, 16.342], [2.745, 7.183, 11.991], [0.665, 2.195, 15.475], [9.232, 6.226, 12.169], [2.378, 5.422, 12.901], [4.086, 5.184, 14.371]]}, "structure_after_r2SCAN": {"cell_angstrom": [10.5, 10.5, 29.0], "elements": "Si O O Si O O Si O O O O O O O O O O O Si Si O Si O O O O Si Si O O Si O O Si Si O Si O Si Si O O O O Si Si O O O O O O O Si Si O O O Si Si Si O O Si O O O Si O O O Si O O O O Hf O O O O Hf O O O O Hf O O O O O O Hf O Hf O O Hf O O O O Hf Hf Hf Hf Hf O Hf Hf Hf Hf O Hf Hf Hf O Hf O O O O Hf O Hf O O O O O O O O O O Hf O O Hf O Hf O O O In O Ga O O Ga Ga O Ga O In In O O O O O In O", "tags": "00100110100011011001000010011011101100100111100001101101110010010111010111121121111211222212122221221222112121112122112211122111221212221122211211111111111111111111", "positions_angstrom": [[9.808, 4.388, 6.121], [6.827, 3.411, 7.914], [10.474, 5.635, 9.972], [0.954, 9.727, 6.568], [6.502, 7.398, 5.572], [5.04, 6.912, 9.867], [3.031, 4.52, 9.297], [2.878, 5.903, 8.476], [8.561, 7.492, 9.916], [0.759, 0.532, 5.582], [5.803, 4.938, 6.124], [9.678, 7.114, 7.576], [5.628, 6.266, 12.238], [3.898, 1.267, 11.682], [9.866, 4.404, 7.735], [2.885, 8.208, 9.394], [9.283, 1.624, 12.119], [4.779, 7.23, 7.409], [6.358, 0.833, 6.556], [8.024, 1.708, 13.132], [8.28, 4.0, 5.726], [10.03, 7.358, 6.013], [0.396, 3.266, 5.628], [7.738, 0.859, 7.455], [6.212, 4.657, 10.201], [0.888, 8.255, 5.887], [6.811, 3.658, 6.318], [9.817, 6.874, 10.776], [2.383, 9.738, 11.366], [4.859, 0.7, 7.272], [0.03, 4.235, 9.199], [6.756, 5.965, 14.466], [5.21, 3.295, 12.558], [3.263, 0.778, 7.706], [5.837, 3.431, 9.207], [9.362, 5.877, 15.17], [3.914, 7.117, 8.752], [10.159, 9.804, 7.59], [5.385, 1.925, 11.721], [6.037, 6.415, 6.767], [4.265, 3.652, 8.733], [2.488, 3.959, 15.745], [5.898, 2.123, 10.168], [1.613, 3.79, 9.221], [9.182, 5.559, 16.781], [0.844, 1.93, 6.433], [7.196, 6.24, 7.926], [6.655, 10.052, 5.575], [10.175, 5.834, 5.446], [1.139, 1.419, 10.92], [3.612, 4.908, 10.834], [2.39, 1.992, 6.996], [0.503, 7.987, 10.81], [2.623, 0.726, 10.82], [7.415, 8.677, 5.969], [8.579, 0.726, 14.344], [9.764, 3.129, 10.073], [3.141, 0.861, 9.297], [9.21, 0.554, 8.102], [8.287, 7.394, 8.344], [10.04, 1.666, 10.698], [6.299, 2.237, 5.711], [8.869, 8.301, 5.325], [2.121, 8.23, 10.864], [10.222, 1.77, 7.632], [8.021, 0.556, 17.947], [6.617, 1.106, 12.484], [5.144, 5.668, 10.868], [7.6, 8.695, 7.612], [9.277, 0.587, 9.722], [2.43, 9.941, 7.236], [1.984, 2.945, 14.541], [9.969, 8.029, 19.577], [2.411, 7.965, 19.259], [4.746, 8.623, 18.712], [6.248, 9.202, 23.621], [5.961, 3.981, 14.24], [7.704, 8.458, 18.486], [2.75, 9.204, 23.623], [6.217, 6.047, 19.929], [5.532, 2.813, 15.709], [0.962, 6.553, 19.395], [0.953, 10.327, 18.187], [4.495, 6.799, 21.619], [8.889, 8.171, 14.178], [3.093, 1.79, 14.5], [4.493, 2.801, 23.195], [9.746, 6.763, 23.58], [0.996, 9.524, 21.81], [2.746, 3.95, 23.633], [4.673, 0.67, 17.985], [6.244, 1.508, 23.566], [6.439, 0.308, 19.984], [2.747, 10.639, 22.09], [0.989, 1.553, 21.61], [6.248, 10.639, 22.093], [4.492, 1.548, 21.609], [3.045, 2.639, 17.92], [9.748, 10.643, 22.096], [9.748, 9.206, 23.628], [9.763, 4.096, 16.976], [4.498, 9.522, 21.804], [7.997, 1.552, 21.614], [4.498, 8.055, 23.2], [9.538, 9.572, 18.431], [6.246, 9.824, 18.114], [0.994, 2.801, 23.2], [1.098, 3.514, 17.39], [6.241, 3.95, 23.623], [7.781, 1.744, 19.558], [3.986, 1.785, 16.353], [2.963, 6.033, 16.175], [7.999, 8.055, 23.2], [2.753, 0.472, 19.907], [6.245, 5.39, 22.099], [2.745, 5.39, 22.105], [4.33, 6.716, 19.391], [1.592, 3.663, 13.174], [0.997, 8.057, 23.205], [9.745, 1.511, 23.57], [6.093, 9.761, 16.125], [1.126, 9.307, 14.36], [1.51, 6.436, 14.577], [9.747, 5.393, 22.106], [8.0, 6.801, 21.618], [0.156, 7.633, 15.408], [3.101, 10.38, 16.286], [9.727, 5.506, 19.939], [7.997, 4.275, 21.813], [8.001, 9.524, 21.808], [2.754, 5.552, 20.032], [2.747, 6.762, 23.576], [4.14, 7.874, 14.85], [2.742, 1.508, 23.561], [0.996, 4.277, 21.818], [6.25, 6.76, 23.57], [8.093, 6.674, 19.408], [2.067, 7.968, 16.56], [4.492, 4.272, 21.808], [7.995, 2.804, 23.2], [9.744, 3.952, 23.632], [2.9, 9.613, 18.244], [0.392, 2.666, 18.981], [0.993, 6.804, 21.622], [7.721, 3.184, 13.701], [4.396, 2.09, 19.544], [7.843, 5.763, 17.624], [8.376, 6.44, 13.71], [4.347, 6.08, 17.516], [10.154, 6.847, 17.254], [5.147, 6.78, 13.894], [0.961, 1.132, 19.674], [1.654, 5.399, 17.704], [2.791, 9.032, 15.12], [9.66, 0.423, 19.994], [0.085, 0.428, 15.061], [7.795, 9.503, 15.23], [6.276, 2.917, 19.38], [9.688, 9.475, 16.32], [2.76, 7.21, 11.928], [0.735, 2.287, 15.459], [9.291, 6.301, 12.176], [2.392, 5.492, 12.902], [4.122, 5.274, 14.345]]}, "run_times": ["melt and quench of 2 cells with the learned potential PET-MAD, 64 runs (164 atoms): 2,065 to 4,685 s each on 4 vCPUs (AMD EPYC, Intel Xeon).", "r²SCAN relaxation, 128 runs (164 atoms): 97 to 764 s each on 16 vCPUs (AMD EPYC, Intel Xeon).", "HSE06 single point, 4 runs (164 atoms): 404 to 773 s each on 16 vCPUs (AMD EPYC, Intel Xeon)."]}